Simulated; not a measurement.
{"fragment": "CH3C(CH2)NC(CH3)NCCH2", "formula": "C7H10N2", "face": "δ-Ni₂Si(100)", "about": "Part of a network of reactions for the thermal atomic layer deposition of Ni2Si on itself. The slab was cut from the crystal at rev-vdW-DF2's lattice (a = 5.016, b = 3.715, c = 7.040 Å), and is 6.9 Å thick, with its lowest 44% of atoms held and Ni outermost. In rev-vdW-DF2 it had the lowest surface energy, by only 1 to 3%, of 57 endings of 9 low-index faces that aren't polar, each in its smallest cell, at chemical potentials midway between those of the film's equilibria with its two neighbouring solids. In rev-vdW-DF2's tests of this slab with Cl, CO and an adatom, a finer k-mesh than the energies' moved an energy of adsorption by up to 0.007 eV (0.5%), a wider cell (where the site was the same) by 0.009 eV (0.7%), and more held layers by 0.07 eV (5.0%), where the percentages are of those energies' mean size. The film is taken to be this form of the crystal, though it may grow in another, or be amorphous.", "method": "Plane-wave PAW DFT. rev-vdW-DF2 made the structures and vibrations, from starts that learned potentials proposed, and r²SCAN+rVV10, optB88-vdW and RPBE are single points on those structures. optB88-vdW is close kin to rev-vdW-DF2, so their agreement shows little, and RPBE has no dispersion, so it binds large fragments too weakly. A star marks what is adsorbed. Each fragment is alone in its cell on a clean face, where a film that grows is crowded and rough. Energies are electronic, with no zero-point energy unless they say so. The slab is Ni48Si24, with its lowest 32 atoms held, in a cell of 1.05 nm² by 25 Å, with a dipole correction. Its k-mesh is 2×2 shifted for structures and 3×3 for energies, which are extrapolated from a Gaussian smearing of 0.2 eV. Each energy had a search for lower electronic states. rev-vdW-DF2's also tested for a magnet, and the other methods have spin only where it found one. Free molecules and solids were relaxed in rev-vdW-DF2 too, in cells and meshes of their own, and each method has one cutoff for them and the slab. Atoms count as bonded within 1.22 times the sum of their covalent radii plus 0.1 Å, and hollows of different stacking aren't told apart. Wavenumbers are with the slab held still, so by the reduced mass the stretch of a bond to one of its atoms is too low, by up to about half where that atom is much the lighter.", "search": "The learned potential PET-MAD relaxed 112 starts, which were made by docking it at random sites. It then tried 96 changes to the lowest. Another learned potential relaxed 144 more starts. DFT relaxed 4 of the proposed structures.", "known_errors": ["Against 9 binding energies of H, O and small molecules on Ru, Rh and Ir, derived from measurements, the mean absolute error was 0.33 eV (29% of the mean size) in rev-vdW-DF2, 0.49 (43%) in r²SCAN+rVV10, 0.33 (29%) in optB88-vdW and 0.29 (25%) in RPBE. In rev-vdW-DF2, all of them were too strong. RPBE's error is mostly that of NH₃ and two alkanes, which it binds too weakly or not at all. In rev-vdW-DF2, 7 differences between them of over 0.2 eV (0.61 on average) were 25% off, and 100% had the right sign. So rev-vdW-DF2 missed our pass mark (0.2 eV and 25%, with differences under 50% off and 85% right in sign). Trends between faces are barely tested. No measured case had a halogen, a precursor or a large ligand, or was on Mo or a compound.", "A random 75 early fragments were searched again, about three times as hard and from another seed. In rev-vdW-DF2 that found a state over 0.1 eV lower (3% of a mean formation energy) in 6 of them, by at most 0.8 eV. The larger ones among them had had about 50 to 65 starts on PET-MAD, where later ones have 112."], "first_starts_that_became_something_else_on_PET-MAD": {"cyclo[C(CH2)CH2C(CH3)NC(CH3)N]*": 1}, "adsorption_energy_eV": {"reaction": "CH3C(CH2)NC(CH3)NCCH2(g) → CH3C(CH2)NC(CH3)NCCH2*", "rev-vdW-DF2": -3.56, "r²SCAN+rVV10": -4.04, "optB88-vdW": -3.43, "RPBE": -1.44, "range": "2.60 eV, 83% of their mean size (0.61 eV without RPBE)", "signs": "agree"}, "formation_energy_eV": {"reaction": "7 CH4(g) + 2 NH3(g) → CH3C(CH2)NC(CH3)NCCH2* + 12 H2(g)", "rev-vdW-DF2": 6.9, "r²SCAN+rVV10": 7.71, "optB88-vdW": 6.87, "RPBE": 10.05, "range": "3.18 eV, 40% of their mean size (0.84 eV without RPBE)", "signs": "agree"}, "desorption": {"about": "Whole, by detailed balance with an ideal gas, assuming that every collision sticks with no barrier, on 15 sites a nm². It may react sooner. The adsorbate's atoms vibrate harmonically on a rigid slab, with imaginary modes and those under 50 cm⁻¹ raised to that, which understates the entropy of what is loosely bound.", "°C": [200, 300, 400], "rev-vdW-DF2_zero_point_change_on_adsorbing_eV": 0.06, "free_energy_of_adsorption_at_10_Pa_eV": {"rev-vdW-DF2": [-1.85, -1.49, -1.14], "r²SCAN+rVV10": [-2.32, -1.96, -1.61], "optB88-vdW": [-1.71, -1.36, -1.0], "RPBE": [0.28, 0.64, 0.99]}, "log10_rate_constant_per_s": {"rev-vdW-DF2": [-15.8, -9.3, -4.7], "r²SCAN+rVV10": [-20.8, -13.4, -8.3], "optB88-vdW": [-14.4, -8.1, -3.7], "RPBE": [6.9, 9.4, 11.2], "range": [27.7, 22.8, 19.5], "range_without_RPBE": [6.4, 5.3, 4.6]}}, "in_rev-vdW-DF2": {"bonded": "C to 1 Ni (×4); N to 1 Si; N to 1 Ni", "bonds_to_the_slab_Å": {"C1–Ni(s)": [2.15], "C4–Ni(s)": [1.9], "N5–Si(s)": [1.86], "N11–Ni(s)": [1.95], "C12–Ni(s)": [2.21], "C13–Ni(s)": [2.06]}, "own_bonds_Å": {"C1–C4": 1.41, "C4–N5": 1.4, "N5–C6": 1.36, "C6–C7": 1.5, "C6–N11": 1.32, "N11–C12": 1.43, "C12–C13": 1.4, "C12–C16": 1.51}, "bader_charge_e": -1.06, "bader_charges_e": {"C1": -0.17, "C4": 0.2, "N5": -1.42, "C6": 1.0, "C7": 0.03, "N11": -1.12, "C12": 0.27, "C13": -0.12, "C16": 0.01}, "work_function_eV": {"clean": 4.95, "with_it": 3.82}, "d_band_centre_of_the_bonded_atoms_when_clean_eV": -1.41, "largest_move_of_a_slab_atom_Å": 0.33, "wavenumbers_cm-1": "75 104 128 162 183 199 212 229 249 286 288 314 323 363 430 435 459 479 557 577 630 717 744 797 816 839 850 919 976 995 1004 1013 1050 1113 1217 1267 1311 1341 1344 1354 1411 1412 1423 1430 1439 1466 1469 2875 2949 2954 2977 3011 3015 3033 3044 3055 3118", "poses_and_their_eV_above_it_on_the_structures_mesh": [["C to 1 Ni (×4); N to 1 Si; N to 1 Ni", 0.0], ["C to 1 Ni (×3); C to 1 Ni and 1 Si; N to 1 Ni; N to 1 Si", 0.04], ["C to 1 Ni (×3); N to 1 Si; N to 1 Ni", 0.23], ["C to 1 Ni (×4); N to 1 Ni; N to 1 Si", 0.24]], "structure_Å": "C1 0.00 0.00 1.85; H2 -0.87 -0.14 2.51; H3 0.67 0.82 2.14; C4 0.62 -1.12 1.25; N5 0.05 -2.39 1.15; C6 -0.81 -3.11 1.92; C7 -1.08 -2.72 3.34; H8 -0.24 -2.11 3.72; H9 -1.19 -3.61 3.97; H10 -2.00 -2.12 3.42; N11 -1.26 -4.23 1.37; C12 -2.27 -5.08 1.91; C13 -2.01 -6.45 2.09; H14 -2.73 -7.03 2.68; H15 -0.99 -6.82 2.08; C16 -3.53 -4.46 2.48; H17 -3.84 -3.57 1.90; H18 -3.38 -4.14 3.52; H19 -4.34 -5.19 2.47; Ni(s) -0.51 1.09 0.08; Ni(s) 2.06 -1.11 0.01; Si(s) 0.52 -2.88 -0.58; Ni(s) -1.00 -4.61 -0.52; Ni(s) -2.70 -6.35 0.16"}, "run_times": ["a search for a fragment's poses with the learned potential PET-MAD (91 atoms): 792 s on 16 vCPUs (AMD EPYC).", "relaxations with a learned potential, and not DFT (91 atoms): 25 s on one shared H100.", "rev-vdW-DF2 relaxation of a slab, 5 runs (72 to 91 atoms): 23 to 484 s each on 16 vCPUs (AMD EPYC, Intel Xeon).", "rev-vdW-DF2 single point on a slab, with a search for lower electronic states, 4 runs (72 to 91 atoms): 17 to 310 s each on 16 vCPUs (AMD EPYC).", "r²SCAN+rVV10 single point on a slab, with a search for lower electronic states, 2 runs (72 to 91 atoms): 100 to 489 s each on 16 vCPUs (AMD EPYC, Intel Xeon).", "optB88-vdW single point on a slab, with a search for lower electronic states, 2 runs (72 to 91 atoms): 37 to 41 s each on 16 vCPUs (AMD EPYC).", "RPBE single point on a slab, with a search for lower electronic states, 2 runs (72 to 91 atoms): 30 to 119 s each on 16 vCPUs (AMD EPYC, Intel Xeon).", "rev-vdW-DF2 force constants of an adsorbate by finite differences in the DFT code, 4 runs (91 atoms): 315 to 749 s each on 16 vCPUs (AMD EPYC, Intel Xeon)."]}